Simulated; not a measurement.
{"formula": "InSnVCl6", "space_group": "P312", "property": "relaxed structure and formation energy", "method": {"name": "r²SCAN+U+rVV10 (U = 1 eV on V)", "program": "dft", "known_error": "On oxides and halides with a U in our tests, it missed measured formation enthalpies by 0.03 eV per atom and volumes by 2% on average. Its competing phases and elements may have used any of our builds. Put on one zero, their energies agreed within 0.13 meV per atom in nine of ten, but about one magnetic run in fifty ended in another state."}, "notes": ["A learned potential took the relaxation's first steps, and DFT finished it. No distortion of lower symmetry was looked for, except any that an order of spins or orbitals brings, so the crystal may be unstable against one.", "The values with spin–orbit coupling rest on a further run, with no atom moved and the spins started along c. All the others leave it out.", "The hull is built from a list of measured and predicted phases of these elements, in the same method. Most of those were relaxed by a learned potential and then loosely by DFT, which in a few left the potential's cell as it was.", "The energies of the metals with a U, and of O₂, F₂ and Cl₂, each have a shift that is fitted to measured formation enthalpies.", "Our list of phases has no other structure of this formula, so none was compared.", "In our tests on five chlorides and bromides, the gap in r²SCAN with a U was up to 1.5 eV too narrow.", "r²SCAN+U+rVV10 can choose the wrong magnetic order, or give one to a crystal that really has none."], "caution": "Some of these results are doubtful; see the notes after them.", "structure": {"cell": {"a": 6.878, "c": 6.386}, "sites": [["In", "1a", 0, 0, 0], ["Sn", "1d", "1/3", "2/3", 0.5], ["V", "1f", "2/3", "1/3", 0.5], ["Cl", "6l", 0.388, 0.0438, 0.7194]], "relaxed_in": "r²SCAN+U+rVV10 (U = 1 eV on V)", "before_relaxation": {"source": "a calculated one from the Alexandria database", "space_group": "P312", "cell": {"a": 6.92, "c": 6.651}, "sites": [["In", "1a", 0, 0, 0], ["Sn", "1d", "1/3", "2/3", 0.5], ["V", "1f", "2/3", "1/3", 0.5], ["Cl", "6l", 0.3896, 0.0439, 0.7104]]}}, "values": {"formation_energy_eV_per_atom": -1.206, "energy_above_hull_meV_per_atom": 137, "band_gap_eV": 0.53, "gap_is_direct": false, "least_direct_gap_eV": 0.56, "density_g_per_cm3": 3.16, "volume_Å3_per_atom": 29.07, "magnetic_order": "ferromagnetic", "kind_of_order_is_decided_in_this_method": false, "net_moment_μB_per_formula_unit": 2.0, "formation_energy_with_spin_orbit_eV_per_atom": -1.201, "band_gap_with_spin_orbit_eV": 0.52, "dimensions_of_bonding": 3, "is_polar": false, "nearest_neighbours_Å": {"V–Cl": 2.41, "Sn–Cl": 2.8, "In–Cl": 3.1}, "neighbours": {"In": "6 Cl at 3.10 Å [InCl₆ octahedron, angles 84 to 97°]", "Sn": "6 Cl at 2.80 Å [SnCl₆ octahedron, angles 73 to 97°]", "V": "6 Cl at 2.41 Å [VCl₆ octahedron]", "Cl": "1 V at 2.41 Å, 1 Sn at 2.80 Å and 1 In at 3.10 Å"}, "shortest_distances_of_other_pairs_Å": {"Sn–V": 3.97}, "lowest_mixture_of_other_formulas": [{"formula": "InCl3", "space_group": "C2/m", "share_of_atoms": 0.444, "formation_energy_eV_per_atom": -1.377, "structure_is_by_analogy": true}, {"formula": "VCl2", "space_group": "P-3m1", "share_of_atoms": 0.333, "formation_energy_eV_per_atom": -1.623, "structure_is_from": "the Materials Project"}, {"formula": "SnCl2", "space_group": "Pnma", "share_of_atoms": 0.167, "formation_energy_eV_per_atom": -1.144, "structure_is_from": "the Materials Project"}, {"formula": "Sn", "share_of_atoms": 0.056}], "energy_above_that_mixture_meV_per_atom": 137}, "notes_on_the_results": {"notes": ["Through its 6 Cl, In shares corners with 6 Sn and 6 V. Through its 6 Cl, Sn shares edges with 3 V, and corners with 6 In. Through its 6 Cl, V shares edges with 3 Sn, and corners with 6 In.", "The formation energy is relative to fcc In, grey Sn, V's fitted energy and Cl₂'s fitted energy.", "The magnetic order is undecided, since the lowest states are too close to rank with confidence.", "The gap depends on the order: in r²SCAN+U+rVV10 and on the same k-points, another state, with opposed spins and no net moment, has a gap that is 0.17 eV wider.", "Occupations of the d shells' natural orbitals, out of 1 for each spin, with U = 1 eV on V: V, majority 0.99 × 2, 0.27 × 2, 0.22 and minority 0.22 × 2, 0.09, 0.07 × 2.", "The electrons with a U may settle in several states, and this is the lowest that a search found in this cell.", "The band gap is indirect, from M to a point near k = (0.65, −0.31, 0.03). At their nearest, the two edges' k-points lie 0.28 Å⁻¹ apart. Both edges of the gap belong to the majority spin. The least direct gap within one spin lies at M. Here k is in the reciprocal axes of the conventional cell."]}, "run_times": {"relaxation_and_ground_state": ["The learned potential PET-OMat, first guess at the structure, which DFT may not use (9 atoms): 9 s on 4 vCPUs (AMD EPYC).", "r²SCAN+U+rVV10 single point, 7 runs: from 8 s (9 atoms, 3×3×3 k-mesh, spin-polarised, light settings) to 39 s (9 atoms, 4×4×4 k-mesh, spin-polarised) on 4 vCPUs (Intel Xeon), summing to 2.1 min.", "r²SCAN+U+rVV10 single point, 4 runs (spin-polarised): from 11 s (18 atoms, 32 k-points, light settings) to 24 s (36 atoms, 16 k-points, light settings) on 16 vCPUs (Intel Xeon), summing to 68 s.", "r²SCAN+U+rVV10 search for the lowest filling of the orbitals, 2 runs (9 atoms, 12 k-points, spin-polarised, light settings): 15 s to 3.9 min each on 4 vCPUs (Intel Xeon).", "r²SCAN+U+rVV10 relaxation, 5 runs (spin-polarised): from 12 s (9 atoms, 150 k-points, 2 steps) to 3.1 min (36 atoms, 48 k-points, 3 steps) on 16 vCPUs (Intel Xeon), summing to 4.6 min.", "r²SCAN+U+rVV10 single point with band energies, 3 runs (9 atoms, 192 k-points, spin-polarised): from 14 s (bands at 21 k-points) to 28 s (bands at 83 k-points) on 16 vCPUs, summing to 58 s.", "r²SCAN+U+rVV10 single point with band energies (9 atoms, 4×4×4 k-mesh, bands at 13 k-points, spin-polarised): 22 s on 4 vCPUs (Intel Xeon).", "r²SCAN+U+rVV10+SOC single point with band energies (9 atoms, 4×4×4 k-mesh, bands at 13 k-points): 33 s on 16 vCPUs (Intel Xeon).", "Together these used 2.4 vCPU-hours."]}}